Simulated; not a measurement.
{"formula": "Li3Ba2NbN4", "space_group": "C2/c", "property": "surface energy and band edges", "of": {"face": "(1 0 0)", "termination": "Li, with Ba at 0.26 Å beneath it as cut"}, "method": {"name": "r²SCAN on a slab, with HSE06 for the band edges that are marked so", "program": "dft", "known_error": "In our tests on ten faces, ionisation energies were on average 0.4 eV off in HSE06 and 0.8 in r²SCAN, and up to 1.1 and 1.7 too low (MgO), and seven faces' affinities 0.3 and 0.4 eV off on average, and up to 0.9 and 1.2; the surface energy is untested."}, "notes": ["The band edges are the crystal's own, and leave out the face's states in the gap.", "The cut breaks 12.8 Ba–N (2.88 to 3.09 Å) and 6.4 Li–N (1.99 Å) bonds per nm², for the two new faces together.", "The slab is bare and stoichiometric. A learned potential (PET-OMat) chose its cut and starting positions, from which r²SCAN relaxed it, with its middle held. A reconstruction may have been missed.", "The remaining notes are on the crystal's structure and ground state.", "The gap in r²SCAN is typically 20 to 30% too narrow, by our tests."], "caution": "Some of these results are doubtful; see the notes after them.", "values": {"surface_energy_J_per_m2": 0.86, "ionisation_energy_eV": 2.68, "electron_affinity_eV": -0.14, "ionisation_energy_hse06_eV": 3.03, "electron_affinity_hse06_eV": -0.39, "gap_at_face_eV": 1.77, "empty_surface_states_below_conduction_bottom_eV": 1.05, "tensile_surface_stress_averaged_over_directions_N_per_m": 0.4, "outer_atoms_move_out_from_slab_middle_A": {"Li": -0.23}}, "structure": {"cell": {"a": 11.245, "b": 5.653, "c": 11.049, "beta": 118.75}, "sites": [["Li", "4e", 0, 0.1145, 0.25], ["Li", "8f", 0.1777, 0.2077, 0.544], ["Ba", "8f", 0.1518, 0.2821, 0.1113], ["Nb", "4e", 0, 0.6357, 0.25], ["N", "8f", 0.0777, 0.1611, 0.6624], ["N", "8f", 0.1376, 0.4282, 0.3873]], "relaxed_in": "r²SCAN", "starting_structure": "a calculated one from the Materials Project", "slab": {"atoms": 100, "thickness_A": 24.6, "surface_cell": {"a": 5.65, "b": 11.05, "gamma": 90.0}}}, "ground_state": {"method": "r²SCAN", "program": "dft", "energy_above_hull_meV_per_atom": 4, "magnetic_order": "none"}, "notes_on_the_results": {"notes": ["The lowest of the face's empty states lies only 0.91 eV under the vacuum level, and so may reach well outside the face."]}, "run_times": {"this_property": ["The learned potential PET-OMat, first guess at the structure, which DFT may not use (20 atoms): 11 s on 4 vCPUs (AMD EPYC).", "The learned potential PET-OMat, screening and relaxations of candidate slabs, 3 runs (at most 128 atoms): from 2.3 min (1 face) to 15 min (15 faces) on 16 vCPUs (AMD EPYC), summing to 22 min.", "r²SCAN relaxation in a fixed cell, 6 runs (cell with vacuum): from 20 s (40 atoms, 9 k-points, 7 steps) to 63 s (100 atoms, 6 k-points, 7 steps) on 16 vCPUs (AMD EPYC), summing to 4.0 min.", "r²SCAN single point, 8 runs (cell with vacuum): from 15 s (60 atoms, 6 k-points) to 52 s (100 atoms, 8 k-points) on 16 vCPUs (AMD EPYC), summing to 3.8 min.", "r²SCAN single point, 4 runs: from 11 s (20 atoms, 40 k-points) to 18 s (40 atoms, 6 k-points, cell with vacuum) on 4 vCPUs (AMD EPYC), summing to 54 s.", "r²SCAN single point with band energies, 3 runs (cell with vacuum): from 77 s (60 atoms, 16 k-points, bands at 29 k-points) to 85 s (100 atoms, 8 k-points, bands at 18 k-points) on 16 vCPUs (AMD EPYC), summing to 4.1 min.", "r²SCAN single point with band energies, 2 runs (20 atoms, bands at 1 k-point): 9 s (30 k-points) and 9 s (24 k-points) on 4 vCPUs (AMD EPYC).", "HSE06 single point with band energies (20 atoms, 30 k-points, bands at 5 k-points): 21 s on 16 vCPUs (AMD EPYC).", "HSE06 single point, 3 runs (6 k-points, cell with vacuum): from 46 s (40 atoms) to 2.0 min (60 atoms) on 16 vCPUs (AMD EPYC), summing to 4.5 min.", "Together these used 10 vCPU-hours.", "These runs were for 3 cuts of its faces together."]}}